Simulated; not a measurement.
{"material": "amorphous Al₀.₉Si₀.₁O₁.₃₃N₀.₁₅ on 4H-SiC", "family": "amorphous insulators on GaN and silicon carbide", "design": {"channel": "4H-SiC", "host": "Al", "guest": "Si", "share": 0.1, "nitrogen": 0.1}, "what": "one periodic stack of amorphous Al₀.₉Si₀.₁O₁.₃₃N₀.₁₅ and 4H-SiC(0001), with two interfaces", "formula": "Al42C120H24N8O73Si125", "method": "Quenched from the melt with the learned potential PET-MAD, and partly relaxed in r²SCAN with the channel's inner planes held. The barriers use this stack's line-up, HSE06 edges for the channel, and dielectric-dependent PBE0 edges for the vibrating glass. The channel is two mirrored halves, whose backs are capped with hydrogen and face each other across a gap.", "check_against_measurements": {"summary": "Barriers for holes were compared with 18 photoemission values from three groups, mostly of simple oxides on GaN. A change of insulator within one group's values was 0.63 eV off, against 1.03 eV for predicting no change, but among the metal oxides alone it was hardly better than predicting no change. Barriers for electrons failed the same check (1.6 eV off, no better than no change), and oxynitrides, the interface's own dipole and the other properties are unchecked.", "properties": {"barrier for holes": {"bar": "missed, with an error in a change of 0.63 eV, where 0.5 was allowed and predicting no change gives 1.03", "least_change_taken_as_resolved": "0.65 eV"}}, "failed": {"barrier for electrons": "an error in a change of 1.63 eV, against a bar of 0.50 and 1.60 for predicting no change"}}, "caveats": ["The hybrid's gaps of these glasses can miss those of real films by about 2 eV either way. Silica's is 9.9 eV against a measured 8.9 (Afanas'ev and Stesmans, 2000), and MgO's barriers on GaN are 2.3 eV for holes and 0.1 for electrons, against a measured 1.2 and 2.8 (Supardan and colleagues, 2019)."], "caution": "Some of these results are doubtful; see the notes after them.", "against_photoemission": "This very pair wasn't compared. In the check's Al₂O₃ on 4H-SiC, the insulator's conduction edge over the channel's valence edge is 0.82 eV below one group's measured value, and the barrier for holes is 0.71 eV above one group's measured value. Nitrogen moves the valence edge, and this design may miss by another amount.", "quench_ps": 13.8, "barriers_ev": {"electrons": 0.709, "holes": 2.743}, "r2scan_gap_at_one_k_point_ev": 2.728, "largest_force_left_ev_angstrom": 0.053, "structure_from_learned_potential": {"lattice_angstrom": [[9.228, 5.328, 0.0], [-9.228, 5.328, 0.0], [0.0, 0.0, 45.574]], "sites_fractional": [["Si", 0.0003, 0.5065, 0.5979], ["Si", 0.167, 0.8433, 0.6029], ["Si", 0.9974, 0.0038, 0.601], ["Si", 0.1664, 0.3403, 0.6022], ["Si", 0.3388, 0.6728, 0.6037], ["Si", 0.3321, 0.1692, 0.6026], ["Si", 0.4998, 0.5058, 0.6036], ["Si", 0.6692, 0.8419, 0.6011], ["Si", 0.5, 0.0022, 0.6007], ["Si", 0.666, 0.3343, 0.6009], ["Si", 0.8308, 0.6674, 0.603], ["Si", 0.8368, 0.174, 0.5994], ["C", 0.1714, 0.6757, 0.5893], ["C", 0.3341, 0.0043, 0.5877], ["C", 0.1668, 0.1714, 0.5885], ["C", 0.3341, 0.5048, 0.5885], ["C", 0.5006, 0.8366, 0.5875], ["C", 0.4987, 0.337, 0.5891], ["C", 0.6675, 0.6714, 0.5889], ["C", 0.834, 0.0063, 0.5863], ["C", 0.6666, 0.168, 0.5874], ["C", 0.8315, 0.5043, 0.5867], ["C", 0.9978, 0.8348, 0.5886], ["C", 0.0016, 0.3391, 0.5861], ["Si", 0.1685, 0.6692, 0.5466], ["Si", 0.3332, 0.0006, 0.5462], ["Si", 0.167, 0.1678, 0.5466], ["Si", 0.3336, 0.5009, 0.5468], ["Si", 0.4998, 0.8334, 0.5462], ["Si", 0.4992, 0.334, 0.5469], ["Si", 0.6669, 0.6672, 0.5468], ["Si", 0.8333, 0.0009, 0.5455], ["Si", 0.6665, 0.1665, 0.5458], ["Si", 0.8325, 0.5011, 0.5457], ["Si", 0.9993, 0.833, 0.5466], ["Si", 0.0004, 0.3338, 0.5453], ["C", 0.1667, 0.5, 0.5324], ["C", 0.3333, 0.8333, 0.5324], ["C", 0.1667, 1.0, 0.5324], ["C", 0.3333, 0.3333, 0.5324], ["C", 0.5, 0.6667, 0.5324], ["C", 0.5, 0.1667, 0.5324], ["C", 0.6667, 0.5, 0.5324], ["C", 0.8333, 0.8333, 0.5324], ["C", 0.6667, 1.0, 0.5324], ["C", 0.8333, 0.3333, 0.5324], ["C", 0.0, 0.6667, 0.5324], ["C", 0.0, 0.1667, 0.5324], ["Si", 0.1667, 0.5, 0.4908], ["Si", 0.3333, 0.8333, 0.4908], ["Si", 0.1667, 1.0, 0.4908], ["Si", 0.3333, 0.3333, 0.4908], ["Si", 0.5, 0.6667, 0.4908], ["Si", 0.5, 0.1667, 0.4908], ["Si", 0.6667, 0.5, 0.4908], ["Si", 0.8333, 0.8333, 0.4908], ["Si", 0.6667, 1.0, 0.4908], ["Si", 0.8333, 0.3333, 0.4908], ["Si", 0.0, 0.6667, 0.4908], ["Si", 0.0, 0.1667, 0.4908], ["C", 0.1667, 0.6667, 0.477], ["C", 0.3333, 0.0, 0.477], ["C", 0.1667, 0.1667, 0.477], ["C", 0.3333, 0.5, 0.477], ["C", 0.5, 0.8333, 0.477], ["C", 0.5, 0.3333, 0.477], ["C", 0.6667, 0.6667, 0.477], ["C", 0.8333, 0.0, 0.477], ["C", 0.6667, 0.1667, 0.477], ["C", 0.8333, 0.5, 0.477], ["C", 0.0, 0.8333, 0.477], ["C", 0.0, 0.3333, 0.477], ["Si", 0.1667, 0.6667, 0.4356], ["Si", 0.3333, 0.0, 0.4356], ["Si", 0.1667, 0.1667, 0.4356], ["Si", 0.3333, 0.5, 0.4356], ["Si", 0.5, 0.8333, 0.4356], ["Si", 0.5, 0.3333, 0.4356], ["Si", 0.6667, 0.6667, 0.4356], ["Si", 0.8333, 0.0, 0.4356], ["Si", 0.6667, 0.1667, 0.4356], ["Si", 0.8333, 0.5, 0.4356], ["Si", 0.0, 0.8333, 0.4356], ["Si", 0.0, 0.3333, 0.4356], ["C", 1.0, 0.5, 0.4219], ["C", 0.1667, 0.8333, 0.4219], ["C", 0.0, 0.0, 0.4219], ["C", 0.1667, 0.3333, 0.4219], ["C", 0.3333, 0.6667, 0.4219], ["C", 0.3333, 0.1667, 0.4219], ["C", 0.5, 0.5, 0.4219], ["C", 0.6667, 0.8333, 0.4219], ["C", 0.5, 1.0, 0.4219], ["C", 0.6667, 0.3333, 0.4219], ["C", 0.8333, 0.6667, 0.4219], ["C", 0.8333, 0.1667, 0.4219], ["Si", 1.0, 0.5, 0.3803], ["Si", 0.1667, 0.8333, 0.3803], ["Si", 0.0, 0.0, 0.3803], ["Si", 0.1667, 0.3333, 0.3803], ["Si", 0.3333, 0.6667, 0.3803], ["Si", 0.3333, 0.1667, 0.3803], ["Si", 0.5, 0.5, 0.3803], ["Si", 0.6667, 0.8333, 0.3803], ["Si", 0.5, 1.0, 0.3803], ["Si", 0.6667, 0.3333, 0.3803], ["Si", 0.8333, 0.6667, 0.3803], ["Si", 0.8333, 0.1667, 0.3803], ["C", 0.1667, 0.6667, 0.3665], ["C", 0.3333, 0.0, 0.3665], ["C", 0.1667, 0.1667, 0.3665], ["C", 0.3333, 0.5, 0.3665], ["C", 0.5, 0.8333, 0.3665], ["C", 0.5, 0.3333, 0.3665], ["C", 0.6667, 0.6667, 0.3665], ["C", 0.8333, 0.0, 0.3665], ["C", 0.6667, 0.1667, 0.3665], ["C", 0.8333, 0.5, 0.3665], ["C", 0.0, 0.8333, 0.3665], ["C", 0.0, 0.3333, 0.3665], ["H", 0.1667, 0.6667, 0.343], ["H", 0.3333, 0.0, 0.343], ["H", 0.1667, 0.1667, 0.343], ["H", 0.3333, 0.5, 0.343], ["H", 0.5, 0.8333, 0.343], ["H", 0.5, 0.3333, 0.343], ["H", 0.6667, 0.6667, 0.343], ["H", 0.8333, 0.0, 0.343], ["H", 0.6667, 0.1667, 0.343], ["H", 0.8333, 0.5, 0.343], ["H", 0.0, 0.8333, 0.343], ["H", 0.0, 0.3333, 0.343], ["Si", 0.0053, 0.5063, 0.0017], ["Si", 0.1703, 0.8399, 0.9972], ["Si", 0.0035, 0.0057, 0.0002], ["Si", 0.1673, 0.3353, 0.0003], ["Si", 0.3321, 0.6655, 0.9975], ["Si", 0.3351, 0.1713, 0.001], ["Si", 0.5027, 0.5045, 0.9993], ["Si", 0.6692, 0.8366, 0.9986], ["Si", 0.5, 0.0026, 0.9996], ["Si", 0.6714, 0.3378, 0.0012], ["Si", 0.8348, 0.6713, 0.9995], ["Si", 0.8325, 0.1749, 0.9995], ["C", 0.171, 0.6738, 0.0128], ["C", 0.3346, 0.0032, 0.0136], ["C", 0.1684, 0.1704, 0.0148], ["C", 0.3361, 0.5028, 0.0133], ["C", 0.4996, 0.8337, 0.0121], ["C", 0.5034, 0.3379, 0.0132], ["C", 0.6679, 0.6703, 0.0136], ["C", 0.835, 0.0066, 0.0121], ["C", 0.6664, 0.1692, 0.0142], ["C", 0.8369, 0.5049, 0.0142], ["C", 0.0021, 0.8368, 0.013], ["C", 0.9998, 0.336, 0.0143], ["Si", 0.168, 0.6688, 0.0547], ["Si", 0.3331, 0.9999, 0.0549], ["Si", 0.1668, 0.1672, 0.0555], ["Si", 0.3343, 0.501, 0.0548], ["Si", 0.4994, 0.8326, 0.0543], ["Si", 0.5004, 0.3341, 0.0552], ["Si", 0.6666, 0.6674, 0.0549], ["Si", 0.8336, 0.0013, 0.0546], ["Si", 0.6666, 0.1669, 0.0554], ["Si", 0.8341, 0.5011, 0.0555], ["Si", 0.0007, 0.8338, 0.0547], ["Si", 0.9995, 0.3332, 0.0554], ["C", 0.1667, 0.5, 0.0689], ["C", 0.3333, 0.8333, 0.0689], ["C", 0.1667, 1.0, 0.0689], ["C", 0.3333, 0.3333, 0.0689], ["C", 0.5, 0.6667, 0.0689], ["C", 0.5, 0.1667, 0.0689], ["C", 0.6667, 0.5, 0.0689], ["C", 0.8333, 0.8333, 0.0689], ["C", 0.6667, 1.0, 0.0689], ["C", 0.8333, 0.3333, 0.0689], ["C", 0.0, 0.6667, 0.0689], ["C", 0.0, 0.1667, 0.0689], ["Si", 0.1667, 0.5, 0.1105], ["Si", 0.3333, 0.8333, 0.1105], ["Si", 0.1667, 1.0, 0.1105], ["Si", 0.3333, 0.3333, 0.1105], ["Si", 0.5, 0.6667, 0.1105], ["Si", 0.5, 0.1667, 0.1105], ["Si", 0.6667, 0.5, 0.1105], ["Si", 0.8333, 0.8333, 0.1105], ["Si", 0.6667, 1.0, 0.1105], ["Si", 0.8333, 0.3333, 0.1105], ["Si", 0.0, 0.6667, 0.1105], ["Si", 0.0, 0.1667, 0.1105], ["C", 0.1667, 0.6667, 0.1243], ["C", 0.3333, 0.0, 0.1243], ["C", 0.1667, 0.1667, 0.1243], ["C", 0.3333, 0.5, 0.1243], ["C", 0.5, 0.8333, 0.1243], ["C", 0.5, 0.3333, 0.1243], ["C", 0.6667, 0.6667, 0.1243], ["C", 0.8333, 0.0, 0.1243], ["C", 0.6667, 0.1667, 0.1243], ["C", 0.8333, 0.5, 0.1243], ["C", 0.0, 0.8333, 0.1243], ["C", 0.0, 0.3333, 0.1243], ["Si", 0.1667, 0.6667, 0.1658], ["Si", 0.3333, 0.0, 0.1658], ["Si", 0.1667, 0.1667, 0.1658], ["Si", 0.3333, 0.5, 0.1658], ["Si", 0.5, 0.8333, 0.1658], ["Si", 0.5, 0.3333, 0.1658], ["Si", 0.6667, 0.6667, 0.1658], ["Si", 0.8333, 0.0, 0.1658], ["Si", 0.6667, 0.1667, 0.1658], ["Si", 0.8333, 0.5, 0.1658], ["Si", 0.0, 0.8333, 0.1658], ["Si", 0.0, 0.3333, 0.1658], ["C", 1.0, 0.5, 0.1794], ["C", 0.1667, 0.8333, 0.1794], ["C", 0.0, 0.0, 0.1794], ["C", 0.1667, 0.3333, 0.1794], ["C", 0.3333, 0.6667, 0.1794], ["C", 0.3333, 0.1667, 0.1794], ["C", 0.5, 0.5, 0.1794], ["C", 0.6667, 0.8333, 0.1794], ["C", 0.5, 1.0, 0.1794], ["C", 0.6667, 0.3333, 0.1794], ["C", 0.8333, 0.6667, 0.1794], ["C", 0.8333, 0.1667, 0.1794], ["Si", 1.0, 0.5, 0.221], ["Si", 0.1667, 0.8333, 0.221], ["Si", 0.0, 0.0, 0.221], ["Si", 0.1667, 0.3333, 0.221], ["Si", 0.3333, 0.6667, 0.221], ["Si", 0.3333, 0.1667, 0.221], ["Si", 0.5, 0.5, 0.221], ["Si", 0.6667, 0.8333, 0.221], ["Si", 0.5, 1.0, 0.221], ["Si", 0.6667, 0.3333, 0.221], ["Si", 0.8333, 0.6667, 0.221], ["Si", 0.8333, 0.1667, 0.221], ["C", 0.1667, 0.6667, 0.2348], ["C", 0.3333, 0.0, 0.2348], ["C", 0.1667, 0.1667, 0.2348], ["C", 0.3333, 0.5, 0.2348], ["C", 0.5, 0.8333, 0.2348], ["C", 0.5, 0.3333, 0.2348], ["C", 0.6667, 0.6667, 0.2348], ["C", 0.8333, 0.0, 0.2348], ["C", 0.6667, 0.1667, 0.2348], ["C", 0.8333, 0.5, 0.2348], ["C", 0.0, 0.8333, 0.2348], ["C", 0.0, 0.3333, 0.2348], ["H", 0.1667, 0.6667, 0.2583], ["H", 0.3333, 0.0, 0.2583], ["H", 0.1667, 0.1667, 0.2583], ["H", 0.3333, 0.5, 0.2583], ["H", 0.5, 0.8333, 0.2583], ["H", 0.5, 0.3333, 0.2583], ["H", 0.6667, 0.6667, 0.2583], ["H", 0.8333, 0.0, 0.2583], ["H", 0.6667, 0.1667, 0.2583], ["H", 0.8333, 0.5, 0.2583], ["H", 0.0, 0.8333, 0.2583], ["H", 0.0, 0.3333, 0.2583], ["Al", 0.3024, 0.9978, 0.7277], ["O", 0.2588, 0.8627, 0.8092], ["Al", 0.0067, 0.62, 0.8837], ["N", 0.539, 0.0551, 0.8518], ["O", 0.3252, 0.5226, 0.6917], ["O", 0.9138, 0.3984, 0.6805], ["Al", 0.2928, 0.2797, 0.7567], ["Al", 0.536, 0.0282, 0.8909], ["O", 0.9769, 0.9586, 0.7419], ["O", 0.5095, 0.0124, 0.964], ["O", 0.8143, 0.1969, 0.9624], ["O", 0.3209, 0.1513, 0.6385], ["O", 0.6438, 0.9074, 0.7421], ["O", 0.0273, 0.0158, 0.9644], ["O", 0.8265, 0.478, 0.9198], ["Al", 0.4521, 0.5068, 0.9262], ["N", 0.6754, 0.0013, 0.9103], ["O", 0.3724, 0.6444, 0.8623], ["Al", 0.1024, 0.6512, 0.7503], ["O", 0.0117, 0.1304, 0.8873], ["O", 0.3096, 0.6406, 0.9618], ["Al", 0.6793, 0.1124, 0.7524], ["O", 0.271, 0.4444, 0.9139], ["O", 0.361, 0.686, 0.6395], ["O", 0.3717, 0.8739, 0.9033], ["O", 0.1612, 0.6296, 0.9099], ["O", 0.3348, 0.3872, 0.8359], ["Al", 0.8956, 0.1851, 0.7168], ["Al", 0.6222, 0.553, 0.7761], ["Al", 0.8751, 0.3757, 0.9432], ["O", 0.61, 0.2025, 0.9098], ["Al", 0.7521, 0.6553, 0.6769], ["O", 0.765, 0.9697, 0.8498], ["O", 0.6797, 0.3321, 0.6359], ["Al", 0.1614, 0.4816, 0.944], ["Al", 0.9205, 0.757, 0.7385], ["O", 0.0527, 0.7903, 0.8991], ["O", 0.8579, 0.1831, 0.6369], ["Al", 0.4463, 0.6143, 0.6635], ["O", 0.5675, 0.913, 0.7971], ["O", 0.3026, 0.1568, 0.7346], ["O", 0.7269, 0.5059, 0.8006], ["O", 0.5211, 0.644, 0.7834], ["Al", 0.1604, 0.6655, 0.8151], ["Al", 0.6749, 0.8377, 0.926], ["O", 0.4991, 0.0012, 0.6371], ["N", 0.8898, 0.5584, 0.7423], ["O", 0.0242, 0.5704, 0.7892], ["O", 0.6831, 0.8673, 0.6366], ["O", 0.8235, 0.6413, 0.6402], ["O", 0.0156, 0.5023, 0.9654], ["O", 0.1335, 0.5525, 0.7243], ["O", 0.2797, 0.0898, 0.8469], ["O", 0.1766, 0.0448, 0.9158], ["Al", 0.6788, 0.3862, 0.8927], ["O", 0.7048, 0.2724, 0.7755], ["O", 0.8308, 0.8721, 0.9034], ["O", 0.6804, 0.8422, 0.9633], ["O", 0.0773, 0.2952, 0.7075], ["Al", 0.6577, 0.8663, 0.7045], ["O", 0.6909, 0.3514, 0.9646], ["O", 0.7183, 0.6845, 0.8383], ["Al", 0.0204, 0.9433, 0.8933], ["O", 0.893, 0.7792, 0.7], ["Al", 0.4759, 0.177, 0.8421], ["Al", 0.8276, 0.4252, 0.7119], ["Si", 0.2052, 0.4575, 0.7162], ["O", 0.5018, 0.522, 0.6391], ["O", 0.5069, 0.6885, 0.9153], ["Al", 0.8242, 0.4687, 0.6543], ["O", 0.839, 0.9281, 0.7962], ["Si", 0.2323, 0.0151, 0.6612], ["O", 0.8361, 0.5133, 0.8662], ["O", 0.3193, 0.1661, 0.965], ["N", 0.1787, 0.8692, 0.9595], ["N", 0.3372, 0.9847, 0.6864], ["O", 0.748, 0.7115, 0.7573], ["O", 0.1697, 0.8702, 0.6389], ["N", 0.1613, 0.1868, 0.787], ["O", 0.8769, 0.1458, 0.756], ["O", 0.5869, 0.4673, 0.9128], ["O", 0.2957, 0.7174, 0.7677], ["Al", 0.6737, 0.826, 0.7734], ["O", 0.8212, 0.6591, 0.964], ["Al", 0.5143, 0.2254, 0.7715], ["Al", 0.6981, 0.5048, 0.9454], ["O", 0.1318, 0.0423, 0.6828], ["Al", 0.3364, 0.5814, 0.7774], ["Al", 0.0997, 0.3177, 0.8949], ["O", 0.5184, 0.5022, 0.9626], ["Al", 0.8387, 0.4639, 0.7779], ["N", 0.4671, 0.0444, 0.755], ["Al", 0.3529, 0.6902, 0.8982], ["Al", 0.9784, 0.9723, 0.7029], ["Al", 0.651, 0.1053, 0.9406], ["Al", 0.3984, 0.8976, 0.7819], ["O", 0.9979, 0.3542, 0.92], ["O", 0.1124, 0.7076, 0.8497], ["O", 0.4956, 0.3818, 0.762], ["O", 0.6176, 0.6996, 0.6859], ["Al", 0.9799, 0.0678, 0.7722], ["O", 0.7558, 0.2331, 0.7208], ["O", 0.4403, 0.2151, 0.8064], ["Si", 0.2741, 0.4933, 0.8449], ["O", 0.5815, 0.3512, 0.8575], ["Si", 0.4421, 0.9385, 0.6689], ["Si", 0.1755, 0.0268, 0.9507], ["Al", 0.2745, 0.2179, 0.8187], ["Al", 0.8389, 0.8637, 0.8332], ["Al", 0.1992, 0.8112, 0.9229], ["O", 0.2781, 0.443, 0.7491], ["O", 0.1351, 0.8281, 0.7406], ["Al", 0.1682, 0.8988, 0.8408], ["O", 0.1609, 0.3415, 0.9654], ["N", 0.8384, 0.0213, 0.6925], ["Al", 0.8235, 0.0235, 0.8871], ["O", 0.2492, 0.5581, 0.8128], ["O", 0.7417, 0.4907, 0.6872], ["O", 0.5146, 0.8715, 0.6878], ["O", 0.007, 0.9088, 0.8506], ["O", 0.9776, 0.0001, 0.6362], ["Al", 0.6226, 0.9765, 0.8325], ["Al", 0.0046, 0.357, 0.6533], ["Al", 0.7153, 0.5223, 0.8399], ["O", 0.151, 0.3532, 0.6377], ["O", 0.9862, 0.4956, 0.6338], ["O", 0.1195, 0.4057, 0.8613], ["Al", 0.8371, 0.0161, 0.6519]]}, "structure_after_r2scan": {"lattice_angstrom": [[9.228, 5.328, 0.0], [-9.228, 5.328, 0.0], [0.0, 0.0, 45.574]], "sites_fractional": [["Si", 0.998, 0.5006, 0.598], ["Si", 0.1644, 0.8375, 0.6019], ["Si", 0.9971, 0.999, 0.6014], ["Si", 0.1658, 0.3356, 0.6021], ["Si", 0.3343, 0.6726, 0.6031], ["Si", 0.3309, 0.1619, 0.6038], ["Si", 0.4969, 0.5047, 0.6042], ["Si", 0.6679, 0.8354, 0.601], ["Si", 0.4992, 0.9974, 0.601], ["Si", 0.6642, 0.3293, 0.6011], ["Si", 0.829, 0.6609, 0.6032], ["Si", 0.8343, 0.1673, 0.5994], ["C", 0.1675, 0.6706, 0.5887], ["C", 0.3334, 0.9999, 0.5877], ["C", 0.1669, 0.1672, 0.5891], ["C", 0.3317, 0.5036, 0.589], ["C", 0.4995, 0.8322, 0.5875], ["C", 0.4964, 0.3339, 0.5903], ["C", 0.6662, 0.6663, 0.589], ["C", 0.833, 0.001, 0.5865], ["C", 0.6649, 0.1636, 0.5874], ["C", 0.8302, 0.4993, 0.5868], ["C", 0.9955, 0.8303, 0.5886], ["C", 0.9998, 0.3339, 0.5863], ["Si", 0.1678, 0.668, 0.5463], ["Si", 0.3333, 0.0002, 0.5463], ["Si", 0.1671, 0.1669, 0.5469], ["Si", 0.3333, 0.501, 0.5469], ["Si", 0.4996, 0.8326, 0.5461], ["Si", 0.4986, 0.3334, 0.5473], ["Si", 0.6668, 0.6663, 0.5468], ["Si", 0.8332, 0.0001, 0.5456], ["Si", 0.6661, 0.1656, 0.5459], ["Si", 0.8323, 0.5003, 0.5458], ["Si", 0.9986, 0.8322, 0.5466], ["Si", 1.0, 0.3328, 0.5454], ["C", 0.1667, 0.5, 0.5324], ["C", 0.3333, 0.8333, 0.5324], ["C", 0.1667, 1.0, 0.5324], ["C", 0.3333, 0.3333, 0.5324], ["C", 0.5, 0.6667, 0.5324], ["C", 0.5, 0.1667, 0.5324], ["C", 0.6667, 0.5, 0.5324], ["C", 0.8333, 0.8333, 0.5324], ["C", 0.6667, 1.0, 0.5324], ["C", 0.8333, 0.3333, 0.5324], ["C", 0.0, 0.6667, 0.5324], ["C", 0.0, 0.1667, 0.5324], ["Si", 0.1667, 0.5, 0.4908], ["Si", 0.3333, 0.8333, 0.4908], ["Si", 0.1667, 1.0, 0.4908], ["Si", 0.3333, 0.3333, 0.4908], ["Si", 0.5, 0.6667, 0.4908], ["Si", 0.5, 0.1667, 0.4908], ["Si", 0.6667, 0.5, 0.4908], ["Si", 0.8333, 0.8333, 0.4908], ["Si", 0.6667, 1.0, 0.4908], ["Si", 0.8333, 0.3333, 0.4908], ["Si", 0.0, 0.6667, 0.4908], ["Si", 0.0, 0.1667, 0.4908], ["C", 0.1667, 0.6667, 0.477], ["C", 0.3333, 0.0, 0.477], ["C", 0.1667, 0.1667, 0.477], ["C", 0.3333, 0.5, 0.477], ["C", 0.5, 0.8333, 0.477], ["C", 0.5, 0.3333, 0.477], ["C", 0.6667, 0.6667, 0.477], ["C", 0.8333, 0.0, 0.477], ["C", 0.6667, 0.1667, 0.477], ["C", 0.8333, 0.5, 0.477], ["C", 0.0, 0.8333, 0.477], ["C", 0.0, 0.3333, 0.477], ["Si", 0.1667, 0.6667, 0.4356], ["Si", 0.3333, 0.0, 0.4356], ["Si", 0.1667, 0.1667, 0.4356], ["Si", 0.3333, 0.5, 0.4356], ["Si", 0.5, 0.8333, 0.4356], ["Si", 0.5, 0.3333, 0.4356], ["Si", 0.6667, 0.6667, 0.4356], ["Si", 0.8333, 0.0, 0.4356], ["Si", 0.6667, 0.1667, 0.4356], ["Si", 0.8333, 0.5, 0.4356], ["Si", 0.0, 0.8333, 0.4356], ["Si", 0.0, 0.3333, 0.4356], ["C", 1.0, 0.5, 0.4219], ["C", 0.1667, 0.8333, 0.4219], ["C", 0.0, 0.0, 0.4219], ["C", 0.1667, 0.3333, 0.4219], ["C", 0.3333, 0.6667, 0.4219], ["C", 0.3333, 0.1667, 0.4219], ["C", 0.5, 0.5, 0.4219], ["C", 0.6667, 0.8333, 0.4219], ["C", 0.5, 1.0, 0.4219], ["C", 0.6667, 0.3333, 0.4219], ["C", 0.8333, 0.6667, 0.4219], ["C", 0.8333, 0.1667, 0.4219], ["Si", 1.0, 0.5, 0.3803], ["Si", 0.1667, 0.8333, 0.3803], ["Si", 0.0, 0.0, 0.3803], ["Si", 0.1667, 0.3333, 0.3803], ["Si", 0.3333, 0.6667, 0.3803], ["Si", 0.3333, 0.1667, 0.3803], ["Si", 0.5, 0.5, 0.3803], ["Si", 0.6667, 0.8333, 0.3803], ["Si", 0.5, 1.0, 0.3803], ["Si", 0.6667, 0.3333, 0.3803], ["Si", 0.8333, 0.6667, 0.3803], ["Si", 0.8333, 0.1667, 0.3803], ["C", 0.1667, 0.6667, 0.3665], ["C", 0.3333, 0.0, 0.3665], ["C", 0.1667, 0.1667, 0.3665], ["C", 0.3333, 0.5, 0.3665], ["C", 0.5, 0.8333, 0.3665], ["C", 0.5, 0.3333, 0.3665], ["C", 0.6667, 0.6667, 0.3665], ["C", 0.8333, 0.0, 0.3665], ["C", 0.6667, 0.1667, 0.3665], ["C", 0.8333, 0.5, 0.3665], ["C", 0.0, 0.8333, 0.3665], ["C", 0.0, 0.3333, 0.3665], ["H", 0.1667, 0.6667, 0.343], ["H", 0.3333, 0.0, 0.343], ["H", 0.1667, 0.1667, 0.343], ["H", 0.3333, 0.5, 0.343], ["H", 0.5, 0.8333, 0.343], ["H", 0.5, 0.3333, 0.343], ["H", 0.6667, 0.6667, 0.343], ["H", 0.8333, 0.0, 0.343], ["H", 0.6667, 0.1667, 0.343], ["H", 0.8333, 0.5, 0.343], ["H", 0.0, 0.8333, 0.343], ["H", 0.0, 0.3333, 0.343], ["Si", 0.0034, 0.5009, 0.0015], ["Si", 0.1694, 0.8341, 0.9975], ["Si", 0.0035, 0.0013, 0.9999], ["Si", 0.1663, 0.3315, 0.0004], ["Si", 0.3308, 0.6609, 0.9975], ["Si", 0.3334, 0.1663, 0.0006], ["Si", 0.502, 0.4995, 0.9992], ["Si", 0.6676, 0.8325, 0.9988], ["Si", 0.4992, 0.9986, 0.9995], ["Si", 0.6712, 0.3336, 0.001], ["Si", 0.8336, 0.6669, 0.9992], ["Si", 0.8317, 0.1691, 1.0], ["C", 0.1693, 0.6685, 0.0128], ["C", 0.334, 0.9994, 0.0135], ["C", 0.1677, 0.167, 0.0145], ["C", 0.3357, 0.499, 0.0131], ["C", 0.4986, 0.8301, 0.0121], ["C", 0.5025, 0.3332, 0.0128], ["C", 0.6671, 0.6666, 0.0133], ["C", 0.8348, 0.002, 0.0121], ["C", 0.6659, 0.1655, 0.0141], ["C", 0.8362, 0.5015, 0.014], ["C", 0.001, 0.8326, 0.0128], ["C", 0.9989, 0.332, 0.0143], ["Si", 0.1675, 0.6678, 0.0547], ["Si", 0.3331, 0.9994, 0.0549], ["Si", 0.1667, 0.1666, 0.0554], ["Si", 0.3344, 0.5003, 0.0547], ["Si", 0.499, 0.8318, 0.0543], ["Si", 0.5002, 0.3331, 0.055], ["Si", 0.6664, 0.6667, 0.0548], ["Si", 0.8338, 0.0006, 0.0546], ["Si", 0.6664, 0.1664, 0.0554], ["Si", 0.8341, 0.5006, 0.0553], ["Si", 0.0003, 0.8328, 0.0546], ["Si", 0.9993, 0.3325, 0.0554], ["C", 0.1667, 0.5, 0.0689], ["C", 0.3333, 0.8333, 0.0689], ["C", 0.1667, 1.0, 0.0689], ["C", 0.3333, 0.3333, 0.0689], ["C", 0.5, 0.6667, 0.0689], ["C", 0.5, 0.1667, 0.0689], ["C", 0.6667, 0.5, 0.0689], ["C", 0.8333, 0.8333, 0.0689], ["C", 0.6667, 1.0, 0.0689], ["C", 0.8333, 0.3333, 0.0689], ["C", 0.0, 0.6667, 0.0689], ["C", 0.0, 0.1667, 0.0689], ["Si", 0.1667, 0.5, 0.1105], ["Si", 0.3333, 0.8333, 0.1105], ["Si", 0.1667, 1.0, 0.1105], ["Si", 0.3333, 0.3333, 0.1105], ["Si", 0.5, 0.6667, 0.1105], ["Si", 0.5, 0.1667, 0.1105], ["Si", 0.6667, 0.5, 0.1105], ["Si", 0.8333, 0.8333, 0.1105], ["Si", 0.6667, 1.0, 0.1105], ["Si", 0.8333, 0.3333, 0.1105], ["Si", 0.0, 0.6667, 0.1105], ["Si", 0.0, 0.1667, 0.1105], ["C", 0.1667, 0.6667, 0.1243], ["C", 0.3333, 0.0, 0.1243], ["C", 0.1667, 0.1667, 0.1243], ["C", 0.3333, 0.5, 0.1243], ["C", 0.5, 0.8333, 0.1243], ["C", 0.5, 0.3333, 0.1243], ["C", 0.6667, 0.6667, 0.1243], ["C", 0.8333, 0.0, 0.1243], ["C", 0.6667, 0.1667, 0.1243], ["C", 0.8333, 0.5, 0.1243], ["C", 0.0, 0.8333, 0.1243], ["C", 0.0, 0.3333, 0.1243], ["Si", 0.1667, 0.6667, 0.1658], ["Si", 0.3333, 0.0, 0.1658], ["Si", 0.1667, 0.1667, 0.1658], ["Si", 0.3333, 0.5, 0.1658], ["Si", 0.5, 0.8333, 0.1658], ["Si", 0.5, 0.3333, 0.1658], ["Si", 0.6667, 0.6667, 0.1658], ["Si", 0.8333, 0.0, 0.1658], ["Si", 0.6667, 0.1667, 0.1658], ["Si", 0.8333, 0.5, 0.1658], ["Si", 0.0, 0.8333, 0.1658], ["Si", 0.0, 0.3333, 0.1658], ["C", 1.0, 0.5, 0.1794], ["C", 0.1667, 0.8333, 0.1794], ["C", 0.0, 0.0, 0.1794], ["C", 0.1667, 0.3333, 0.1794], ["C", 0.3333, 0.6667, 0.1794], ["C", 0.3333, 0.1667, 0.1794], ["C", 0.5, 0.5, 0.1794], ["C", 0.6667, 0.8333, 0.1794], ["C", 0.5, 1.0, 0.1794], ["C", 0.6667, 0.3333, 0.1794], ["C", 0.8333, 0.6667, 0.1794], ["C", 0.8333, 0.1667, 0.1794], ["Si", 1.0, 0.5, 0.221], ["Si", 0.1667, 0.8333, 0.221], ["Si", 0.0, 0.0, 0.221], ["Si", 0.1667, 0.3333, 0.221], ["Si", 0.3333, 0.6667, 0.221], ["Si", 0.3333, 0.1667, 0.221], ["Si", 0.5, 0.5, 0.221], ["Si", 0.6667, 0.8333, 0.221], ["Si", 0.5, 1.0, 0.221], ["Si", 0.6667, 0.3333, 0.221], ["Si", 0.8333, 0.6667, 0.221], ["Si", 0.8333, 0.1667, 0.221], ["C", 0.1667, 0.6667, 0.2348], ["C", 0.3333, 0.0, 0.2348], ["C", 0.1667, 0.1667, 0.2348], ["C", 0.3333, 0.5, 0.2348], ["C", 0.5, 0.8333, 0.2348], ["C", 0.5, 0.3333, 0.2348], ["C", 0.6667, 0.6667, 0.2348], ["C", 0.8333, 0.0, 0.2348], ["C", 0.6667, 0.1667, 0.2348], ["C", 0.8333, 0.5, 0.2348], ["C", 0.0, 0.8333, 0.2348], ["C", 0.0, 0.3333, 0.2348], ["H", 0.1667, 0.6667, 0.2583], ["H", 0.3333, 0.0, 0.2583], ["H", 0.1667, 0.1667, 0.2583], ["H", 0.3333, 0.5, 0.2583], ["H", 0.5, 0.8333, 0.2583], ["H", 0.5, 0.3333, 0.2583], ["H", 0.6667, 0.6667, 0.2583], ["H", 0.8333, 0.0, 0.2583], ["H", 0.6667, 0.1667, 0.2583], ["H", 0.8333, 0.5, 0.2583], ["H", 0.0, 0.8333, 0.2583], ["H", 0.0, 0.3333, 0.2583], ["Al", 0.3017, 0.9521, 0.7263], ["O", 0.2489, 0.82, 0.8099], ["Al", 0.9889, 0.5891, 0.8866], ["N", 0.5378, 0.0269, 0.8517], ["O", 0.3146, 0.5071, 0.6919], ["O", 0.9148, 0.379, 0.6804], ["Al", 0.2894, 0.2471, 0.7563], ["Al", 0.5348, 0.0065, 0.891], ["O", 0.9777, 0.932, 0.7417], ["O", 0.5091, 0.0052, 0.9639], ["O", 0.8128, 0.1844, 0.9626], ["O", 0.32, 0.1329, 0.6396], ["O", 0.6397, 0.8756, 0.7419], ["O", 0.0279, 0.0071, 0.9641], ["O", 0.8314, 0.4686, 0.9185], ["Al", 0.4466, 0.4828, 0.9263], ["N", 0.6719, 0.9759, 0.9101], ["O", 0.3668, 0.6131, 0.8623], ["Al", 0.0916, 0.6127, 0.7516], ["O", 0.0057, 0.105, 0.8878], ["O", 0.3059, 0.634, 0.9619], ["Al", 0.6735, 0.081, 0.7519], ["O", 0.2668, 0.4226, 0.9137], ["O", 0.3493, 0.7006, 0.6412], ["O", 0.3693, 0.8505, 0.9029], ["O", 0.1609, 0.6076, 0.9117], ["O", 0.329, 0.353, 0.8355], ["Al", 0.8953, 0.1569, 0.7171], ["Al", 0.6178, 0.5208, 0.7753], ["Al", 0.8696, 0.3603, 0.9433], ["O", 0.6163, 0.1831, 0.9099], ["Al", 0.7537, 0.6336, 0.6777], ["O", 0.7579, 0.9359, 0.8501], ["O", 0.6788, 0.3222, 0.6359], ["Al", 0.1577, 0.4736, 0.9438], ["Al", 0.9181, 0.7274, 0.7386], ["O", 0.0509, 0.767, 0.9], ["O", 0.8565, 0.1706, 0.6368], ["Al", 0.4518, 0.6183, 0.6674], ["O", 0.5572, 0.8702, 0.7979], ["O", 0.3214, 0.1198, 0.7389], ["O", 0.7176, 0.4718, 0.8006], ["O", 0.5148, 0.6095, 0.7828], ["Al", 0.1463, 0.624, 0.817], ["Al", 0.6713, 0.8138, 0.9265], ["O", 0.4966, 0.9845, 0.6371], ["N", 0.8813, 0.5278, 0.743], ["O", 0.0125, 0.5319, 0.7903], ["O", 0.6807, 0.8546, 0.6367], ["O", 0.8194, 0.6273, 0.6404], ["O", 0.0105, 0.4911, 0.9651], ["O", 0.1078, 0.4992, 0.7267], ["O", 0.2737, 0.0541, 0.8462], ["O", 0.1747, 0.0265, 0.9152], ["Al", 0.672, 0.3613, 0.8924], ["O", 0.6902, 0.2369, 0.7738], ["O", 0.8268, 0.8458, 0.904], ["O", 0.6768, 0.8389, 0.9634], ["O", 0.0792, 0.258, 0.7081], ["Al", 0.654, 0.84, 0.7046], ["O", 0.6957, 0.3471, 0.9644], ["O", 0.7084, 0.653, 0.8376], ["Al", 0.0171, 0.9182, 0.8937], ["O", 0.898, 0.755, 0.6998], ["Al", 0.4704, 0.1437, 0.8406], ["Al", 0.8268, 0.3983, 0.7121], ["Si", 0.1978, 0.4245, 0.7166], ["O", 0.4923, 0.5293, 0.6393], ["O", 0.5037, 0.6652, 0.9153], ["Al", 0.8243, 0.4527, 0.6546], ["O", 0.834, 0.8973, 0.7962], ["Si", 0.238, 0.9906, 0.6618], ["O", 0.8249, 0.4858, 0.866], ["O", 0.3163, 0.1563, 0.9645], ["N", 0.1778, 0.8582, 0.9595], ["N", 0.3304, 0.9319, 0.6845], ["O", 0.7461, 0.683, 0.7576], ["O", 0.1655, 0.8527, 0.6378], ["N", 0.1564, 0.1567, 0.7863], ["O", 0.8707, 0.1141, 0.756], ["O", 0.5825, 0.4436, 0.9129], ["O", 0.2863, 0.6775, 0.7669], ["Al", 0.667, 0.7927, 0.7736], ["O", 0.8192, 0.6518, 0.9635], ["Al", 0.49, 0.1787, 0.7675], ["Al", 0.6999, 0.496, 0.9449], ["O", 0.1421, 0.0185, 0.6849], ["Al", 0.3294, 0.545, 0.7776], ["Al", 0.0931, 0.2928, 0.896], ["O", 0.5184, 0.493, 0.9624], ["Al", 0.8262, 0.4265, 0.7779], ["N", 0.4636, 0.9978, 0.7541], ["Al", 0.3489, 0.6647, 0.8981], ["Al", 0.98, 0.9469, 0.7026], ["Al", 0.6534, 0.0794, 0.9408], ["Al", 0.3896, 0.8561, 0.7819], ["O", 0.9915, 0.3361, 0.9198], ["O", 0.1012, 0.6712, 0.8514], ["O", 0.4895, 0.3514, 0.7616], ["O", 0.6195, 0.6707, 0.689], ["Al", 0.9738, 0.0368, 0.7722], ["O", 0.7559, 0.2045, 0.72], ["O", 0.4302, 0.1743, 0.8046], ["Si", 0.2697, 0.46, 0.8451], ["O", 0.5715, 0.3176, 0.857], ["Si", 0.4121, 0.8641, 0.6626], ["Si", 0.1744, 0.0143, 0.9503], ["Al", 0.2686, 0.1829, 0.818], ["Al", 0.8326, 0.8317, 0.8333], ["Al", 0.2, 0.7915, 0.9239], ["O", 0.2762, 0.4107, 0.7483], ["O", 0.1299, 0.7908, 0.7406], ["Al", 0.161, 0.862, 0.8417], ["O", 0.1596, 0.3363, 0.9654], ["N", 0.8354, 0.9939, 0.6925], ["Al", 0.8185, 0.9955, 0.887], ["O", 0.2419, 0.5229, 0.813], ["O", 0.743, 0.4693, 0.6876], ["O", 0.5007, 0.8121, 0.6838], ["O", 0.0004, 0.8766, 0.851], ["O", 0.9788, 0.9926, 0.6367], ["Al", 0.6119, 0.937, 0.8329], ["Al", 0.0023, 0.3437, 0.6521], ["Al", 0.7035, 0.4899, 0.8394], ["O", 0.1526, 0.3475, 0.6376], ["O", 0.9858, 0.4866, 0.634], ["O", 0.1153, 0.3744, 0.8614], ["Al", 0.8346, 0.0018, 0.652]]}, "definitions": "The barrier for holes is the channel's valence edge less the insulator's, and that for electrons is the insulator's conduction edge less the channel's. By our own rule, the glass's valence edge passes over one filled level for every 20 anions, which in oxides usually puts it 0.2 to 0.7 eV under the highest, and with nitrogen can put it further. Its conduction edge passes over up to as many empty levels that are spread over fewer than ten atoms.", "notes_on_the_results": {"known_limit": "Against 12 measured cases on GaN and SiC, ten of this method's conduction edges were within about 0.8 eV, as often high as low. MgO's was about 3 eV too low, and that of an oxide of Al and Ti 1.5 eV too high. So a change in the barrier for electrons between insulators was no better than predicting none. "}, "run_times": ["r²SCAN and HSE06 on the channel's crystal (8 atoms): 8 s on 16 vCPUs (Intel Xeon).", "melt, quench and vibrations of the glass with PET-MAD, 6 runs (124 atoms): 2,139 to 3,249 s each on 4 vCPUs (AMD EPYC).", "r²SCAN relaxation of the glass in the DFT code, 6 runs (124 atoms): 115 to 525 s each on 16 vCPUs (AMD EPYC, Intel Xeon).", "levels of the glass in the DFT code, once with HSE06 and twice with dielectric-dependent PBE0, 6 runs (124 atoms): 134 to 297 s each on 16 vCPUs (AMD EPYC).", "melt and quench of the insulator on the channel with PET-MAD, 10 runs (296 atoms): 666 to 1,850 s each on 16 vCPUs (AMD EPYC, Intel Xeon).", "r²SCAN relaxation of the stack in the DFT code, 10 runs (392 atoms): 153 to 398 s each on 16 vCPUs (AMD EPYC, Intel Xeon)."]}